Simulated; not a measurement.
{"formula": "Mg8B5N10I", "space_group": "Imma", "property": "point defect", "of": {"defect": "I vacancy"}, "method": {"name": "HSE06 supercell at one k-point, with the atoms held where r²SCAN left them after a search in PBEsol, and corrected for its size", "program": "VASP 6.6.1, with our DFT code for the band gap and the permittivities, and pydefect 0.10.1 for the correction", "known_error": "Seven anion vacancies' levels were 0.5 eV from measured ones on average."}, "notes": ["Charges from +1 to −1 were calculated, in a supercell of 96 atoms whose images lie 9.9 Å apart. There, at one mean-value k-point, away from Γ, VASP relaxed seven defect structures with PBEsol, and then, with r²SCAN, the best at each charge that the defect held. A relaxation stops, often at its first step in the second functional, once it is predicted to gain under 4 meV more in the first or 8 meV in the second, and that gain is counted. One that runs out of steps may have up to 50 meV left. The size correction (after Kumagai and Oba) uses a static permittivity of 5.2 to 7.2 by axis.", "VASP then ran HSE06 on three of the defect's structures and on the perfect cell, with the atoms held. Those are the states that were stable in r²SCAN or might become so, and the hybrid hasn't tested any other charge. The valence-band top is the perfect cell's highest level, moved by r²SCAN's step from its k-point to the true top, and the gap of 3.9 eV is HSE06's by our DFT code. These values leave out spin–orbit coupling, which hardly changes the ground state's gap.", "The remaining notes are on the crystal's structure and ground state.", "The gap in r²SCAN is typically 20 to 30% too narrow, by our tests."], "caution": "Some of these results are doubtful; see the notes after them.", "values": {"host_band_gap_eV": 3.93, "stable_charges": [1, 0, -1], "transition_levels": [{"charges": "+1/0", "above_valence_band_eV": 3.07, "below_conduction_band_eV": 0.86}, {"charges": "0/-1", "above_valence_band_eV": 3.89, "below_conduction_band_eV": 0.04}]}, "structure": {"cell": {"a": 9.347, "b": 13.526, "c": 11.18}, "sites": [["Mg", "8f", 0.2487, 0, 0], ["Mg", "8g", 0.25, 0.0657, 0.25], ["Mg", "8g", 0.25, 0.6452, 0.25], ["Mg", "8i", 0.2039, 0.25, 0.0252], ["B", "4e", 0, 0.25, 0.8463], ["B", "8h", 0, 0.0443, 0.6481], ["B", "8h", 0, 0.1138, 0.0994], ["N", "8i", 0.1425, 0.25, 0.8492], ["N", "16j", 0.1424, 0.0432, 0.65], ["N", "16j", 0.1431, 0.1152, 0.0972], ["I", "4e", 0, 0.25, 0.4031]], "relaxed_in": "r²SCAN", "starting_structure": "a measured one from the Crystallography Open Database"}, "ground_state": {"method": "r²SCAN", "program": "our DFT code", "energy_above_hull_meV_per_atom": 13, "magnetic_order": "none"}, "notes_on_the_results": {"notes": ["As the Fermi level rises through the gap, the defect's charge goes from +1 to 0, then −1. (+1/0) lies 3.07 eV above the valence-band top and 0.86 eV below the conduction-band bottom. (0/−1) lies 3.89 eV above the valence-band top and 0.04 eV below the conduction-band bottom.", "Counting from the valence-band top, the study from r²SCAN's energies, in the same gap, has (+1/0) at 2.97 eV; (0/−1) at 3.86 eV.", "At a charge of +1, its 2 nearest Mg (at first 2.88 Å away) move about 0.25 Å outwards. At a charge of 0, with one unpaired electron, its 2 nearest Mg (at first 2.88 Å away) move about 0.05 Å inwards. At a charge of −1, its 2 nearest Mg (at first 2.88 Å away) move about 0.2 Å inwards.", "The level (0/−1) lies so near the conduction-band bottom that the charge −1 may not be stable. HSE06 often makes so wide a gap too narrow, by a few tenths of an eV or, in the widest, by over 2 eV, so levels may lie further from one edge or both than is given, and one just inside the true gap may be missed."]}, "run_times": {"this_property": ["Our DFT code, HSE06 single point (48 atoms, 2×2×2 k-mesh): 2.1 min on 16 vCPUs (Intel Xeon).", "Our DFT code, r²SCAN single point with band energies (48 atoms, 3×3×3 k-mesh, bands at 4 k-points): 8 s on 16 vCPUs (AMD EPYC).", "Our DFT code, r²SCAN DFPT Γ-point phonons, permittivity and Born charges with their ground state (48 atoms, 16 k-points, further k-points of its own for the field's response): 1.8 min on 16 vCPUs (AMD EPYC).", "pydefect, finite-size charge corrections, 8 runs: 2 to 5 s each on 4 vCPUs (AMD EPYC), summing to 21 s.", "Its runs, timed or not, include those on the perfect crystal, and the semilocal search for the defect's structures."]}}